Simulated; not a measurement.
{"formula": "SrTiO3", "space_group": "Pm-3m", "property": "point defect", "of": {"defect": "Cr on Sr's site"}, "method": {"name": "r²SCAN supercell at one k-point, searched from several starting structures in PBEsol, corrected for its size, and set against HSE06's band edges, with the energies of the states that are stable or nearly so from a larger supercell of 130 atoms", "program": "VASP 6.6.1, with our DFT code for the band edges and the permittivity, and pydefect 0.10.1 for the correction", "known_error": "Twenty-nine levels of Ti to Cu, nearly all in tetrahedral semiconductors, were 0.2 eV from measured ones on average, but both in gaps of over 3.5 eV were 0.8 too high; formation energies were 0.5 eV off for Schottky and Frenkel pairs, nearly all in halides, and a like calculation of neutral oxygen vacancies was 0.8 eV off; those tests had no larger supercell. This method failed a later check on 3d metals on a host atom's site, though it would have passed without the cases in Ge. It missed 8 of 35 measured levels, and we allowed at most a fifth. With each missed one put at a band edge, it was off by 19% of the gap on average, and a guess of mid-gap by 23%. That leaves out 10 more, which it hadn't been run for. Of the 19 in hosts other than Ge it missed 1, and was off by 10%, against that guess's 24%."}, "notes": ["Charges from +4 to 0 were calculated, in a supercell of 60 atoms whose images lie 9.6 Å apart. There, at one mean-value k-point, away from Γ, VASP relaxed 36 defect structures with PBEsol, and then, with r²SCAN, the best at each charge that the defect held. A relaxation stops, often at its first step in the second functional, once it is predicted to gain under 4 meV more in the first or 8 meV in the second, and that gain is counted. One that runs out of steps may have up to 50 meV left. The size correction (after Kumagai and Oba) uses a static permittivity taken as over 200. In our DFT code's perturbation theory with r²SCAN a polar vibration is imaginary, at 87i cm⁻¹, so the crystal has no static permittivity of its own, and that vibration is taken as real and very soft.", "Only the nearest neighbours are listed, so longer bonds may be left out. In such a compound of Ti, HSE06's gap may be too wide as well as too narrow, and the levels' depths err with it. The edges' error also passes into the formation energies of charged states, and of those with a shallow or localised carrier.", "The remaining notes are on the crystal's structure and ground state.", "The gap in r²SCAN is typically 20 to 30% too narrow, by our tests."], "caution": "Some of these results are doubtful; see the notes after them.", "values": {"host_band_gap_eV": 3.34, "stable_charges": null, "transition_levels": [{"charges": "+4/+3", "above_valence_band_eV": null, "below_conduction_band_eV": null}, {"charges": "+3/+1", "above_valence_band_eV": null, "below_conduction_band_eV": null}, {"charges": "+1/0", "above_valence_band_eV": 3.12, "below_conduction_band_eV": 0.22}], "formation_energy_with_fermi_level_at_valence_band_top_eV": {"+4": null, "+3": null, "+2": -2.73, "+1": -1.61, "0": 1.51}, "formation_energy_with_fermi_level_in_mid_gap_eV": 0.06, "growth_for_these_energies": {"favours_the_defect": "most", "chemical_potentials_from_elements_at_0_K_eV": {"Cr": 0.0, "Sr": -3.2}, "in_equilibrium_with": ["elemental Cr", "solid Cr₂O₃ from the Materials Project", "solid SrTi₁₁O₂₀ from the Materials Project"]}, "unpaired_electrons": {"+4": 0, "+3": 1, "+1": 3, "0": 4}}, "structure": {"cell": {"a": 3.907}, "sites": [["Sr", "1a", 0, 0, 0], ["Ti", "1b", 0.5, 0.5, 0.5], ["O", "3c", 0, 0.5, 0.5]], "relaxed_in": "r²SCAN", "starting_structure": "a measured one from the Crystallography Open Database"}, "ground_state": {"method": "r²SCAN", "program": "our DFT code", "energy_above_hull_meV_per_atom": 0, "magnetic_order": "none"}, "notes_on_the_results": {"notes": ["The perfect crystal gains by a distortion that a defect or a carrier set off in another calculation, so it is probably unstable at 0 K, and these numbers are for the undistorted form.", "Aligned by the mean electrostatic potential, HSE06's valence-band top lies 0.70 eV below r²SCAN's, and its conduction-band bottom 0.40 eV above r²SCAN's, whose gap is 2.24 eV with the supercell's settings. Unless it is said below, a deep level stays put while those edges move, so its depth changes by that edge's shift.", "With r²SCAN, VASP also relaxed the states that are stable or nearly so in a larger supercell, of 130 atoms whose images lie 12.4 Å apart, and corrected them likewise. That changed their energies by −0.04 eV at +3, −0.22 eV at +2, −0.13 eV at +1 and −0.08 eV at 0. The results include those changes, while the structures, the relaxation that follows a capture and the energy of any state that wasn't run there are the first cell's. A still larger cell might move the formation energy by up to as much again, either way.", "Not every state passed its checks in the larger supercell: at a charge of +4, not every run there finished and came to rest. So that cell gives no settled energy at a charge of +4. Any figure for that charge is only rough, and takes its change from the nearest states that passed, as −0.04 eV at +4. That leaves the list of stable charges and the level (+4/+3) unsettled.", "At a charge of +4, it has 5 O at 1.54 to 1.85 Å, where Sr had 12 O at 2.76 Å (of which 7 O are now 3.15 to 3.84 Å away), and lies 1.2 Å off the site, and one O atom has moved 2.8 Å towards the defect's site. At a charge of +3, with one unpaired electron and 82% of the atoms' spin on one Cr, it has 5 O at 1.53 to 1.89 Å, where Sr had 12 O at 2.76 Å (of which 7 O are now 3.13 to 3.83 Å away), and lies 1.1 Å off the site, and one O atom has moved 2.7 Å towards the defect's site. At a charge of +1, with three unpaired electrons and 97% of the atoms' spin on one Cr, it has 5 O at 1.89 to 2.03 Å, where Sr had 12 O at 2.76 Å (of which 7 O are now 3.18 to 3.72 Å away), and lies 1.0 Å off the site. At a charge of 0, with four unpaired electrons and 93% of the atoms' spin on one Cr, it has 5 O at 2.08 to 2.24 Å, where Sr had 12 O at 2.76 Å (of which 7 O are now 3.12 to 3.54 Å away), and lies 0.9 Å off the site.", "At a charge of +2 and 0 at least one starting structure didn't settle, or rearranged the whole cell, and is left out. Where Cr has a partly filled d or f shell, its levels are less sure, since r²SCAN misplaces such a shell. No run was made at a negative charge, since the search stops where PBEsol shows no level of the defect's own for more electrons, so such a state isn't ruled out.", "These numbers aren't settled, and are only for information. The charges that came out stable are +4, +3, +1 and 0.", "O₂ is taken as no richer than at 1000 K and 1 bar, and all else is at 0 K. With the Fermi level near enough to the valence-band top its energy is below zero, so it would form until it had pushed the Fermi level back.", "At one or more charges, the potentials at the distant atoms, on which the correction for the supercell's size is aligned, disagree among themselves. So that correction is unusually uncertain there, and the values that it's likeliest to spoil aren't given."]}, "run_times": {"this_property": ["Our DFT code, r²SCAN single point (5 atoms, 128 k-points): 6 s on 4 vCPUs (Intel Xeon Platinum 8259CL).", "Our DFT code, HSE06 single point (5 atoms, 128 k-points): 5 s on 16 vCPUs (AMD EPYC).", "Our DFT code, r²SCAN single point with band energies (5 atoms, 500 k-points, bands at 4 k-points): 4 s on 4 vCPUs (AMD EPYC).", "Our DFT code, r²SCAN DFPT Γ-point phonons, permittivity and Born charges with their ground state (5 atoms, 256 k-points, further k-points of its own for the field's response): 16 s on 4 vCPUs (Intel Xeon 6975P-C).", "pydefect, finite-size charge corrections, 31 runs: 2 to 4 s each on 4 vCPUs (AMD EPYC), summing to 77 s.", "Its runs, timed or not, include those on the perfect crystal, and any on an element, but not those behind its hull of competing phases."]}}